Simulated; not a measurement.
{"formula": "C12H8Cl6O2", "space_group": "P-1", "property": "refractive index and optical absorption", "method": {"name": "r²SCAN+rVV10 by independent particles, moved to HSE06's gap, without excitons, local fields, phonons or spin–orbit coupling", "program": "dft", "known_error": "In our tests on three crystals of molecules or rare-gas atoms the refractive index was 6 to 9% too high, partly because their relaxed cells are denser than the measured ones."}, "notes": ["Local fields, which are strong in a molecule or a molecular ion, would lower the index most along its bonds, and can halve the birefringence, though they hardly changed a carbonate's.", "The onsets rest on HSE06's gap, which is too narrow in such crystals, and leave out excitons, which lower a real edge and so take back much of that error, or reverse it. In our two tests, that gap lay 0.3 and 0.4 eV above the measured edge of absorption.", "Coordinates of k are in the reciprocal axes of the conventional cell.", "The remaining notes are on the crystal's structure and ground state.", "In a crystal of molecules, the gap in r²SCAN+rVV10 was typically 35 to 45% narrower than by G₀W₀ in our tests."], "caution": "Some of these results are doubtful; see the notes after them.", "structure": {"cell": {"a": 7.881, "b": 8.202, "c": 11.362, "alpha": 89.74, "beta": 85.89, "gamma": 76.08}, "sites": [["C", "2i", 0.0265, 0.3206, 0.3027], ["C", "2i", 0.0892, 0.1418, 0.2561], ["C", "2i", 0.1337, 0.4091, 0.2519], ["C", "2i", 0.1543, 0.1763, 0.1279], ["C", "2i", 0.2666, 0.0635, 0.3114], ["C", "2i", 0.268, 0.0971, 0.4402], ["C", "2i", 0.2709, 0.2888, 0.1723], ["C", "2i", 0.3339, 0.274, 0.7808], ["C", "2i", 0.3757, 0.1957, 0.4612], ["C", "2i", 0.3936, 0.1648, 0.2513], ["C", "2i", 0.4146, 0.2506, 0.5772], ["C", "2i", 0.4682, 0.2449, 0.3515], ["H", "2i", 0.1917, 0.0454, 0.5071], ["H", "2i", 0.2428, 0.2297, 0.8418], ["H", "2i", 0.3039, 0.9293, 0.2897], ["H", "2i", 0.3005, 0.4109, 0.7788], ["H", "2i", 0.3904, 0.8051, 0.6473], ["H", "2i", 0.4482, 0.3814, 0.3454], ["H", "2i", 0.4678, 0.23, 0.8064], ["H", "2i", 0.4966, 0.0845, 0.1941], ["O", "2i", 0.3149, 0.2067, 0.667], ["O", "2i", 0.4744, 0.6723, 0.4097], ["Cl", "2i", 0.0141, 0.7162, 0.959], ["Cl", "2i", 0.0646, 0.9814, 0.7309], ["Cl", "2i", 0.1357, 0.6212, 0.5895], ["Cl", "2i", 0.1309, 0.6129, 0.2739], ["Cl", "2i", 0.2736, 0.9927, 0.0502], ["Cl", "2i", 0.3823, 0.3831, 0.0624]], "relaxed_in": "r²SCAN+rVV10", "starting_structure": "a measured one from the Crystallography Open Database"}, "values": {"refractive_index_at_long_wavelengths": 1.74, "electronic_permittivity": 3.04, "refractive_index_at_589_nm": 1.77, "refractive_index_at_589_nm_by_polarisation": {"at 54° from a": 1.68, "at 30° from c": 1.76, "at 38° from b": 1.88}, "birefringence_at_long_wavelengths": 0.172, "birefringence_at_589_nm": 0.193, "abbe_number": 35, "onset_of_direct_absorption_at_1_per_μm_eV": 4.51, "onset_above_band_gap_eV": 0.07, "onset_of_direct_absorption_at_10_per_μm_eV": 5.12, "direct_absorption_at_589_nm_per_μm": 0, "efficiency_of_an_ideal_solar_cell_0.5_μm_thick_by_direct_absorption_percent": 0.0}, "ground_state": {"method": "r²SCAN+rVV10", "program": "dft", "energy_above_hull_meV_per_atom": 270, "magnetic_order": "none"}, "notes_on_the_results": {"notes": ["Every transition is moved up by 0.95 eV, which makes the least direct gap 4.47 eV, as in HSE06. The band gap in HSE06 is 4.44 eV, and without phonons nothing is absorbed between the two.", "The transition across r²SCAN+rVV10's least direct gap, at the zone-boundary point k = (0.5, 0.5, 0.5), is forbidden or nearly so: its Kane energy 2|p|²/m is under 0.01 eV. The first transition at that point whose mean Kane energy is 1 eV or more lies 0.96 eV higher.", "Some polarisation reaches 1 per μm at 4.47 eV, but from 4.57 to 4.73 eV none does, and only at 5.20 eV do they all. The first polarisation lies at 20° from b and the last at 52° from b, 59° apart. In between, the strongest absorption falls back to 0.02 per μm, at 4.64 eV.", "Up to 11 eV, the mean ε₂, smoothed by 0.1 eV, has peaks of 4.1 at 5.3 eV, 0.81 at 6.8 eV and 3.6 at 10.5 eV.", "A weaker band lies below the main absorption, and the onset at 1 per μm may be either's."]}, "run_times": {"this_property": ["HSE06 single point with band energies (56 atoms, 8 k-points, bands at 4 k-points): 25 s on 32 vCPUs (Intel Xeon).", "r²SCAN+rVV10 single point with independent-particle optics (56 atoms, 32 k-points, 16-point k-mesh for the optics, 267 bands, k·p interpolation between the k-points): 64 s on 16 vCPUs (Intel Xeon).", "r²SCAN+rVV10 single point with independent-particle optics (56 atoms, 32 k-points, 1 k-point for the optics, 92 empty bands): 61 s on 16 vCPUs (Intel Xeon).", "Together these used 47 vCPU-minutes."]}}